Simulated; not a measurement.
{"formula": "CaZrGe2O7", "space_group": "C2", "property": "Seebeck coefficient against doping and temperature", "of": {"carriers": "electrons"}, "method": {"name": "Boltzmann equation at a constant relaxation time, on r²SCAN's bands with spin–orbit coupling", "program": "The DFT code and BoltzTraP2 26.3.1", "known_error": "In our only tests with gaps over 1 eV in r²SCAN, on three oxides and TiCoSb, whose gaps reach 2.2 eV, it fell short of all 14 measured coefficients, typically by a third."}, "notes": ["BoltzTraP2 interpolated the bands from 192 k-points that symmetry leaves distinct, and misses further points near the edges by about 1 meV.", "Each mass is that of one parabolic band with as many electrons and the same conductivity or Seebeck coefficient.", "The values without an axis are for grains of all orientations side by side. In so low a symmetry the axes are the conductivity's principal ones, which are found anew at each doping and temperature.", "While one sign of carrier conducts, the coefficient depends on how the relaxation time changes with energy, and not on its length. The second set of values has scattering in proportion to the density of states, which in doped crystals missed measurements by more, nearly always falling short, and sometimes had the wrong sign.", "The highest power factor is sought among the dopings of 10¹⁷ to 10²¹ per cm³ that give the coefficient the carriers' own sign, and leave the Fermi level within 0.5 eV of the gap.", "Doping only moves the Fermi level in the static crystal's bands, which is crude at 10²¹ per cm³. Phonon drag and polarons are left out, and whether the crystal can be so doped or so heated isn't calculated.", "The remaining notes are on the crystal's structure and ground state.", "The gap in r²SCAN is typically 20 to 30% too narrow, by our tests."], "structure": {"cell": {"a": 7.001, "b": 8.818, "c": 4.885, "beta": 101.56}, "sites": [["Ca", "2a", 0, 0, 0], ["Zr", "2a", 0, 0.6059, 0], ["Ge", "4c", 0.22, 0.283, 0.4196], ["O", "2b", 0, 0.2141, 0.5], ["O", "4c", 0.1106, 0.7922, 0.2686], ["O", "4c", 0.1903, 0.452, 0.2293], ["O", "4c", 0.2313, 0.6352, 0.7955]], "relaxed_in": "r²SCAN", "starting_structure": "a calculated one from the Open Quantum Materials Database"}, "values": {"net_doping_per_cm3": [1e+18, 1e+19, 1e+20, 1e+21], "seebeck_coefficient_microvolt_per_K": {"300 K": [-408, -218, -71, -30], "600 K": [-500, -304, -130, -55], "900 K": [-562, -366, -184, -80]}, "seebeck_coefficient_with_scattering_by_density_of_states_microvolt_per_K": {"300 K": [-357, -171, -41, 72], "600 K": [-445, -251, -81, 54], "900 K": [-499, -302, -119, 29]}, "seebeck_coefficient_by_axis_microvolt_per_K": {"best conducting": {"300 K": [-410, -219, -73, -35], "600 K": [-504, -308, -135, -64], "900 K": [-570, -373, -193, -92]}, "second": {"300 K": [-408, -218, -71, -36], "600 K": [-501, -305, -131, -59], "900 K": [-564, -368, -187, -81]}, "third": {"300 K": [-407, -216, -68, -2], "600 K": [-494, -298, -121, -22], "900 K": [-548, -352, -166, -48]}}, "conductivity_over_relaxation_time_1e18_per_ohm_m_s": {"300 K": [0.053, 0.53, 4.9, 25], "600 K": [0.05, 0.49, 4.6, 22], "900 K": [0.043, 0.42, 3.8, 19]}, "conductivity_over_relaxation_time_by_axis_1e18_per_ohm_m_s": {"best conducting": {"300 K": [0.063, 0.62, 5.9, 37], "600 K": [0.06, 0.59, 5.6, 32], "900 K": [0.052, 0.52, 4.8, 27]}, "second": {"300 K": [0.052, 0.52, 4.8, 26], "600 K": [0.049, 0.49, 4.5, 23], "900 K": [0.042, 0.42, 3.8, 20]}, "third": {"300 K": [0.044, 0.43, 3.9, 12], "600 K": [0.04, 0.4, 3.5, 12], "900 K": [0.033, 0.32, 2.8, 11]}}, "fermi_level_above_the_conduction_band_bottom_eV": {"300 K": [-0.06, 0.01, 0.14, 0.46], "600 K": [-0.17, -0.05, 0.12, 0.42], "900 K": [-0.32, -0.13, 0.08, 0.36]}, "conductivity_mass_in_electron_masses": {"300 K": [0.53, 0.54, 0.58, 1.1], "600 K": [0.57, 0.57, 0.62, 1.3], "900 K": [0.66, 0.67, 0.74, 1.5]}, "seebeck_mass_in_electron_masses": {"300 K": [0.52, 0.52, 0.53, 1.0], "600 K": [0.53, 0.53, 0.54, 0.92], "900 K": [0.57, 0.57, 0.6, 0.93]}, "highest_power_factor_over_relaxation_time_1e10_W_per_m_K2_s": {"300 K": 2.9, "600 K": 7.8, "900 K": 14}, "doping_at_that_power_factor_per_cm3": {"300 K": 3e+19, "600 K": 9e+19, "900 K": 2e+20}, "seebeck_coefficient_at_that_power_factor_microvolt_per_K": {"300 K": -136, "600 K": -140, "900 K": -141}, "gap_of_these_bands_eV": 4.86}, "ground_state": {"method": "r²SCAN", "program": "dft", "energy_above_hull_meV_per_atom": 5, "magnetic_order": "none"}, "notes_on_the_results": {"notes": ["The bands have a gap of 4.86 eV, against a gap of 4.86 eV without spin–orbit coupling.", "Within 0.3 eV of their bottom, the conduction bands have minima at Γ (one valley)."]}, "run_times": {"this_property": ["r²SCAN+SOC single point with band energies, 3 runs (11 atoms, 75 k-points): from 18 s (bands at 46 k-points) to 21 s (bands at 81 k-points) on 16 vCPUs (AMD EPYC), summing to 60 s.", "BoltzTraP2, band interpolation and Boltzmann transport (11 atoms, 24 bands, 192 irreducible k-points): 12 s on 4 vCPUs (AMD EPYC).", "BoltzTraP2, band interpolation and search for valleys (11 atoms, 24 bands, 192 irreducible k-points): 4 s on 4 vCPUs (AMD EPYC).", "Together these used 17 vCPU-minutes."]}}